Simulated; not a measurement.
{"material": "Fd-3m PrMg₂(111) on Pnma Ru₄Si₃(001)", "family": "joints between two conductors", "design": {"substrate": "Ru4Si3", "film": "PrMg2", "fit": 1}, "method": "One abrupt interface between two stoichiometric slabs in vacuum, at 0 K, with the film strained to the substrate. Indices are on the axes of each space group's standard setting. Each crystal was relaxed beforehand in r²SCAN+rVV10 in VASP. The learned potential PET-MAD ranked its faces and endings, and with D3 chose the arrangement, and but for magnetic metals and some other magnets set the film's thinning and inner displacements and each slab's far face, which DFT holds as they are. r²SCAN+rVV10 in our DFT code (PAW, 480 eV, dipole correction) relaxed up to 6 Å on each side of the interface, and the same atoms of each slab alone, for up to three pairs of endings. The values are those of the pair with the highest work of separation less the cost of its two cuts, which is the potential's less what the bare slabs gain in DFT.", "check_against_measurements": {"summary": "The works were compared with published values for 30 pairs. The 6 pairs of solid elements, whose values rest on estimated surface energies, were 0.27 J/m² off (root mean square), but the 24 of a metal on a carbide, nitride or boride, mostly measured as liquid drops and then raised by 28% (the median by which the solid metals' calculated surface energies exceed their liquids' measured surface tensions), were 1.3 J/m² too high on average, and their differences hardly beat predicting none (1.15 against 1.26 J/m²). The work functions of 41 faces, nearly all of elements, were 0.31 eV off, and 0.11 eV too low on average. Works between other compounds, and the distance, are unchecked. About a fifth of the library was added after this comparison: most of its magnets, ordered alloys and semimetals, every crystal of over 24 atoms, and those with Pr, Nd or a noble gas.", "properties": {"work of separation": {"bar": "missed, with an error in a change of 1.18 J/m², against a bar of 0.45 and 1.44 for predicting no change", "least_change_taken_as_resolved": "1.45 J/m²"}, "contact potential": {"bar": "missed, with an error in a change of 0.41 eV, against a bar of 0.30 and 0.82 for predicting no change", "least_change_taken_as_resolved": "0.45 eV"}}}, "warnings": ["The 4f electrons of Pr are held in the core, as for a trivalent atom, by pslibrary's PAW files with an added f projector that was set by agreement with VASP.", "Only those faces of Ru₄Si₃ that have small cells were tried, so it may have one of lower energy.", "Nothing tests how far the two crystals would react in time, or whether this interface could be grown. Other faces, endings or oxygen contents can give very different values."], "substrate": {"formula": "Ru4Si3", "space_group": "Pnma", "lattice_lengths_A": [5.172, 4.007, 17.111], "face": "(001)", "cells_in_the_ending": 1, "outer_planes_before_relaxing": "RuSi, Ru at 1.0 Å, Si at 1.5 Å, Ru at 2.3 Å", "on_the_relaxed_bare_face": "each element's outermost atom lies at a depth of 0.0 Å for Si and 0.1 Å for Ru", "bare_work_function_eV": 4.58}, "film": {"formula": "PrMg2", "space_group": "Fd-3m", "lattice_lengths_A": [8.689, 8.689, 8.689], "face": "(111)", "cells_in_the_ending": 1, "outer_planes_before_relaxing": "Pr, Mg at 0.6 Å, Pr at 1.3 Å", "on_the_relaxed_bare_face": "each element's outermost atom lies at a depth of 0.0 Å for Pr and 0.3 Å for Mg", "note": "The lattice lengths are the unstrained crystal's, and the bare levels the strained film's.", "bare_work_function_eV": 3.26}, "fit": "4 cells of PrMg₂(111) on 6 of Ru₄Si₃(001), with [1-21] along [100], in 124.4 Å² and 240 atoms; the film is strained by −2.2% and −2.8% in the plane and +1.9% along its normal", "values": {"work_of_separation_J_per_m2": 3.18, "shortest_distance_across_A": 2.58, "contact_potential_eV": -1.32}, "standard_errors": {"work_of_separation_J_per_m2": 0.04, "contact_potential_eV": 0.04, "shortest_distance_across_A": 0.02}, "definitions": {"work_of_separation_J_per_m2": "The energy to part the interface into two relaxed slabs, with the film still strained.", "shortest_distance_across_A": "The shortest distance between an atom of the substrate and one of the film.", "contact_potential_eV": "The film's work function less the substrate's, on the bare faces that join.", "standard_errors": "Rough allowances for tied endings, a field in a slab, charge in r²SCAN's bands or a semimetal's gap on the k-mesh. They aren't statistical, and leave out the method's own error."}, "search": ["the learned potential PET-MAD, with D3's dispersion, relaxed 96 placings of 6 pairs of endings, and has a work of separation of 3.47 J/m² for this one", "Ru₄Si₃ ends, before relaxing and in one cell of its face, in RuSi, Ru at 1.0 Å, Si at 1.5 Å, Ru at 2.3 Å", "PrMg₂ ends, before relaxing and in one cell of its face, in Pr, Mg at 0.6 Å, Pr at 1.3 Å", "the potential has no spin, and was given La in place of Pr"], "other_endings": ["in the same DFT with Ru₄Si₃ ending in RuSi, RuSi at 1.1 Å, RuSi at 2.4 Å, which ranks 0.07 J/m² behind: contact potential −1.40 eV and work of separation 3.09 J/m², with a bare work function of 4.65 eV for Ru₄Si₃ and Pr–Ru nearest across (its joined cell's furthest atom, of Pr, moved 0.84 Å)", "in the same DFT with Ru₄Si₃ ending in RuSi, RuSi at 1.3 Å, RuSi at 2.4 Å, which ranks 0.17 J/m² behind: contact potential −1.38 eV and work of separation 3.02 J/m², with a bare work function of 4.63 eV for Ru₄Si₃ and Pr–Ru nearest across (its joined cell's furthest atom, of Pr, moved 0.85 Å)", "another pair of endings ties with the first, in this ranking or in the potential's alone, so its values could have come first"], "bonding": "shortest distance across 2.58 Å (Pr–Ru, the film's atom first); contacts within 1.17 times their covalent radii and 0.7 Å of both atoms' shortest: Pr–Ru 8.8 per nm² at 2.58–3.41 Å, Mg–Si 3.2 per nm² at 2.63–2.87 Å, Mg–Ru 6.4 per nm² at 2.72–2.92 Å, Pr–Si 11.3 per nm² at 2.98–3.25 Å", "structure": {"cell_A": [[0.0, 10.344, 0.0], [-12.021, 0.0, 0.0], [0.0, 0.0, 44.8]], "symbols": "Si Ru Ru Si Si Ru Ru Si Ru Ru Si Ru Ru Si Si Ru Ru Si Si Ru Ru Si Ru Ru Si Ru Ru Si Si Ru Ru Si Si Ru Ru Si Ru Ru Si Ru Ru Si Si Ru Ru Si Si Ru Ru Si Ru Ru Si Ru Ru Si Si Ru Ru Si Si Ru Ru Si Ru Ru Si Ru Ru Si Si Ru Ru Si Si Ru Ru Si Ru Ru Si Ru Ru Si Si Ru Ru Si Si Ru Ru Si Ru Ru Si Ru Ru Si Si Ru Ru Si Si Ru Ru Si Ru Ru Si Ru Ru Si Si Ru Ru Si Si Ru Ru Si Ru Ru Si Ru Ru Si Si Ru Ru Si Si Ru Ru Si Ru Ru Si Ru Ru Si Si Ru Ru Si Si Ru Ru Si Ru Ru Si Ru Ru Si Si Ru Ru Si Si Ru Ru Si Ru Ru Si Ru Ru Si Mg Mg Mg Pr Mg Pr Mg Mg Mg Pr Mg Pr Mg Mg Mg Pr Mg Pr Mg Mg Mg Pr Mg Pr Mg Mg Mg Pr Mg Pr Mg Mg Mg Pr Mg Pr Mg Mg Mg Pr Mg Pr Mg Mg Mg Pr Mg Pr Mg Mg Mg Pr Mg Pr Mg Mg Mg Pr Mg Pr Mg Mg Mg Pr Mg Pr Mg Mg Mg Pr Mg Pr", "substrate_atoms": 168, "positions_from_the_learned_potential_A": [[-7.01, 4.39, 7.08], [-7.01, 1.69, 7.11], [-5.01, 3.53, 8.16], [-5.01, 0.82, 8.07], [-7.01, 2.56, 9.32], [-7.01, 5.17, 9.43], [-5.01, 1.77, 10.37], [-5.01, 4.48, 10.68], [-7.01, 3.39, 11.58], [-7.01, 0.8, 12.04], [-5.01, 1.94, 12.83], [-5.01, 4.35, 13.27], [-7.01, 2.54, 14.25], [-7.01, 5.15, 14.31], [-5.01, 3.37, 15.5], [-5.01, 0.9, 15.57], [-7.01, 4.28, 16.59], [-7.01, 1.8, 16.66], [-5.02, 0.05, 17.82], [-5.01, 2.6, 17.88], [-7.06, 0.83, 18.84], [-7.03, 3.22, 19.37], [-4.94, 4.37, 20.04], [-5.09, 1.79, 20.54], [-7.02, 0.49, 21.15], [-6.94, 3.64, 21.8], [-5.34, 0.03, 22.72], [-5.06, 2.62, 22.76], [-7.01, 9.56, 7.08], [-7.01, 6.87, 7.11], [-5.01, 8.71, 8.16], [-5.01, 5.99, 8.07], [-7.01, 7.73, 9.32], [-7.01, 10.34, 9.43], [-5.01, 6.94, 10.37], [-5.01, 9.66, 10.68], [-7.01, 8.56, 11.58], [-7.01, 5.97, 12.04], [-5.01, 7.12, 12.83], [-5.01, 9.52, 13.27], [-7.01, 7.71, 14.25], [-7.01, 10.32, 14.31], [-5.01, 8.54, 15.5], [-5.01, 6.07, 15.57], [-7.01, 9.45, 16.59], [-7.01, 6.98, 16.66], [-5.0, 5.22, 17.82], [-5.01, 7.78, 17.88], [-7.02, 5.95, 18.89], [-7.04, 8.36, 19.25], [-5.08, 9.54, 20.03], [-4.92, 6.96, 20.53], [-6.98, 5.91, 21.3], [-6.97, 8.34, 21.72], [-4.67, 5.21, 22.72], [-4.95, 7.8, 22.75], [-3.0, 4.39, 7.08], [-3.01, 1.69, 7.11], [-1.0, 3.53, 8.16], [-1.0, 0.82, 8.07], [-3.01, 2.56, 9.32], [-3.01, 5.17, 9.43], [-1.0, 1.77, 10.37], [-1.0, 4.48, 10.68], [-3.0, 3.39, 11.58], [-3.01, 0.8, 12.04], [-1.0, 1.94, 12.83], [-1.0, 4.35, 13.27], [-3.01, 2.54, 14.25], [-3.01, 5.15, 14.31], [-1.0, 3.37, 15.5], [-1.0, 0.9, 15.57], [-3.01, 4.28, 16.59], [-3.01, 1.8, 16.66], [-0.97, 10.34, 17.86], [-1.0, 2.61, 17.9], [-2.99, 0.77, 18.89], [-2.98, 3.18, 19.28], [-1.01, 4.37, 20.13], [-0.9, 1.8, 20.58], [-3.03, 0.74, 21.3], [-3.03, 3.16, 21.75], [-0.94, 0.17, 22.77], [-1.05, 2.61, 22.88], [-3.0, 9.56, 7.08], [-3.01, 6.87, 7.11], [-1.0, 8.71, 8.16], [-1.0, 5.99, 8.07], [-3.01, 7.73, 9.32], [-3.01, 10.34, 9.43], [-1.0, 6.94, 10.37], [-1.0, 9.66, 10.68], [-3.0, 8.56, 11.58], [-3.01, 5.97, 12.04], [-1.0, 7.12, 12.83], [-1.0, 9.52, 13.27], [-3.01, 7.71, 14.25], [-3.01, 10.32, 14.31], [-1.0, 8.54, 15.5], [-1.0, 6.07, 15.57], [-3.01, 9.45, 16.59], [-3.01, 6.98, 16.66], [-0.98, 5.15, 17.83], [-0.99, 7.81, 17.91], [-2.96, 6.01, 18.83], [-2.99, 8.39, 19.37], [-0.94, 9.55, 20.14], [-1.01, 6.96, 20.7], [-3.01, 5.63, 21.13], [-3.07, 8.82, 21.8], [-1.49, 5.12, 22.83], [-1.19, 7.97, 22.83], [-11.02, 4.39, 7.08], [-11.02, 1.69, 7.11], [-9.02, 3.53, 8.16], [-9.02, 0.82, 8.07], [-11.02, 2.56, 9.32], [-11.02, 5.17, 9.43], [-9.02, 1.77, 10.37], [-9.01, 4.48, 10.68], [-11.02, 3.39, 11.58], [-11.02, 0.8, 12.04], [-9.02, 1.94, 12.83], [-9.02, 4.35, 13.27], [-11.02, 2.54, 14.25], [-11.02, 5.15, 14.31], [-9.02, 3.37, 15.5], [-9.02, 0.9, 15.57], [-11.02, 4.28, 16.59], [-11.02, 1.8, 16.66], [-9.04, 10.33, 17.83], [-9.03, 2.64, 17.91], [-10.99, 0.81, 18.89], [-11.02, 3.15, 19.52], [-9.07, 4.38, 20.14], [-9.03, 1.79, 20.72], [-10.98, 0.45, 21.3], [-11.05, 3.44, 22.08], [-8.54, 10.25, 22.84], [-8.85, 2.85, 22.82], [-11.02, 9.56, 7.08], [-11.02, 6.87, 7.11], [-9.02, 8.71, 8.16], [-9.02, 5.99, 8.07], [-11.02, 7.73, 9.32], [-11.02, 10.34, 9.43], [-9.02, 6.94, 10.37], [-9.01, 9.66, 10.68], [-11.02, 8.56, 11.58], [-11.02, 5.97, 12.04], [-9.02, 7.12, 12.83], [-9.02, 9.52, 13.27], [-11.02, 7.71, 14.25], [-11.02, 10.32, 14.31], [-9.02, 8.54, 15.5], [-9.02, 6.07, 15.57], [-11.02, 9.45, 16.59], [-11.02, 6.98, 16.66], [-9.04, 5.16, 17.86], [-9.02, 7.79, 17.9], [-11.05, 5.98, 18.89], [-11.02, 8.31, 19.51], [-9.02, 9.54, 20.13], [-9.09, 6.97, 20.56], [-11.06, 5.7, 21.31], [-11.0, 8.54, 22.1], [-9.07, 5.38, 22.77], [-8.93, 7.79, 22.86], [-8.02, 3.0, 37.72], [-5.04, 3.0, 37.71], [-6.53, 0.43, 37.71], [-3.53, 0.42, 35.82], [-6.53, 2.14, 35.19], [-3.52, 3.85, 34.65], [-5.01, 1.27, 32.66], [-2.01, 1.26, 32.66], [-6.52, 3.85, 32.66], [-3.51, 3.86, 30.7], [-3.52, 0.41, 30.1], [-6.5, 2.11, 29.48], [-2.06, 9.83, 27.62], [-5.04, 9.87, 27.44], [-3.59, 2.15, 27.48], [-6.74, 1.91, 25.08], [-6.7, 9.01, 24.61], [-3.27, 0.47, 24.37], [-2.01, 3.0, 37.72], [-11.05, 3.0, 37.71], [-0.52, 0.43, 37.71], [-9.54, 0.42, 35.82], [-0.51, 2.14, 35.19], [-9.53, 3.85, 34.65], [-11.03, 1.27, 32.66], [-8.02, 1.26, 32.66], [-0.51, 3.85, 32.66], [-9.53, 3.86, 30.7], [-9.53, 0.41, 30.1], [-0.56, 2.12, 29.53], [-8.01, 9.9, 27.54], [-11.06, 9.88, 27.66], [-9.54, 2.13, 27.6], [-0.61, 2.15, 25.85], [-0.48, 9.02, 25.14], [-10.26, 0.66, 24.38], [-11.03, 8.17, 37.72], [-8.04, 8.17, 37.71], [-9.53, 5.6, 37.71], [-6.53, 5.59, 35.82], [-9.53, 7.31, 35.19], [-6.53, 9.02, 34.65], [-8.02, 6.44, 32.66], [-5.02, 6.44, 32.66], [-9.53, 9.02, 32.66], [-6.52, 9.03, 30.7], [-6.52, 5.58, 30.1], [-9.48, 7.29, 29.54], [-5.0, 4.7, 27.45], [-7.98, 4.67, 27.62], [-6.46, 7.32, 27.47], [-9.43, 7.36, 25.78], [-9.55, 3.86, 25.14], [-6.74, 5.63, 24.37], [-5.02, 8.17, 37.72], [-2.03, 8.17, 37.71], [-3.52, 5.6, 37.71], [-0.52, 5.59, 35.82], [-3.52, 7.31, 35.19], [-0.51, 9.02, 34.65], [-2.01, 6.44, 32.66], [-11.03, 6.44, 32.66], [-3.52, 9.02, 32.66], [-0.51, 9.03, 30.7], [-0.51, 5.58, 30.1], [-3.54, 7.28, 29.49], [-10.99, 4.71, 27.67], [-2.03, 4.74, 27.54], [-0.49, 7.3, 27.6], [-3.31, 7.09, 25.1], [-3.3, 3.84, 24.61], [-11.84, 5.77, 24.43]], "relaxed_positions_A": [[-7.01, 4.39, 7.08], [-7.01, 1.69, 7.11], [-5.01, 3.53, 8.16], [-5.01, 0.82, 8.07], [-7.01, 2.56, 9.32], [-7.01, 5.17, 9.43], [-5.01, 1.77, 10.37], [-5.01, 4.48, 10.68], [-7.01, 3.39, 11.58], [-7.01, 0.8, 12.04], [-5.01, 1.94, 12.83], [-5.01, 4.35, 13.27], [-7.01, 2.54, 14.25], [-7.01, 5.15, 14.31], [-5.01, 3.37, 15.5], [-5.01, 0.9, 15.57], [-7.01, 4.28, 16.59], [-7.01, 1.8, 16.66], [-5.03, 0.02, 17.84], [-5.0, 2.6, 17.89], [-7.07, 0.82, 18.85], [-7.04, 3.2, 19.43], [-4.92, 4.35, 20.08], [-5.1, 1.78, 20.55], [-7.02, 0.49, 21.18], [-6.95, 3.59, 21.86], [-5.34, 0.01, 22.7], [-5.08, 2.58, 22.81], [-7.01, 9.56, 7.08], [-7.01, 6.87, 7.11], [-5.01, 8.71, 8.16], [-5.01, 5.99, 8.07], [-7.01, 7.73, 9.32], [-7.01, 10.34, 9.43], [-5.01, 6.94, 10.37], [-5.01, 9.66, 10.68], [-7.01, 8.56, 11.58], [-7.01, 5.97, 12.04], [-5.01, 7.12, 12.83], [-5.01, 9.52, 13.27], [-7.01, 7.71, 14.25], [-7.01, 10.32, 14.31], [-5.01, 8.54, 15.5], [-5.01, 6.07, 15.57], [-7.01, 9.45, 16.59], [-7.01, 6.98, 16.66], [-4.99, 5.18, 17.83], [-5.02, 7.78, 17.89], [-7.01, 5.91, 18.91], [-7.05, 8.26, 19.41], [-5.1, 9.53, 20.08], [-4.92, 6.96, 20.54], [-6.91, 5.85, 21.37], [-6.99, 8.28, 21.87], [-4.68, 5.18, 22.7], [-4.93, 7.74, 22.81], [-3.0, 4.39, 7.08], [-3.01, 1.69, 7.11], [-1.0, 3.53, 8.16], [-1.0, 0.82, 8.07], [-3.01, 2.56, 9.32], [-3.01, 5.17, 9.43], [-1.0, 1.77, 10.37], [-1.0, 4.48, 10.68], [-3.0, 3.39, 11.58], [-3.01, 0.8, 12.04], [-1.0, 1.94, 12.83], [-1.0, 4.35, 13.27], [-3.01, 2.54, 14.25], [-3.01, 5.15, 14.31], [-1.0, 3.37, 15.5], [-1.0, 0.9, 15.57], [-3.01, 4.28, 16.59], [-3.01, 1.8, 16.66], [-0.98, 10.34, 17.86], [-1.01, 2.6, 17.9], [-3.0, 0.74, 18.91], [-2.97, 3.09, 19.42], [-1.0, 4.36, 20.14], [-0.89, 1.79, 20.61], [-3.1, 0.68, 21.37], [-3.02, 3.11, 21.88], [-1.0, 0.2, 22.73], [-0.96, 2.64, 22.93], [-3.0, 9.56, 7.08], [-3.01, 6.87, 7.11], [-1.0, 8.71, 8.16], [-1.0, 5.99, 8.07], [-3.01, 7.73, 9.32], [-3.01, 10.34, 9.43], [-1.0, 6.94, 10.37], [-1.0, 9.66, 10.68], [-3.0, 8.56, 11.58], [-3.01, 5.97, 12.04], [-1.0, 7.12, 12.83], [-1.0, 9.52, 13.27], [-3.01, 7.71, 14.25], [-3.01, 10.32, 14.31], [-1.0, 8.54, 15.5], [-1.0, 6.07, 15.57], [-3.01, 9.45, 16.59], [-3.01, 6.98, 16.66], [-0.98, 5.13, 17.83], [-0.99, 7.81, 17.92], [-2.96, 6.0, 18.84], [-2.98, 8.38, 19.43], [-0.94, 9.55, 20.17], [-1.02, 6.97, 20.71], [-3.01, 5.65, 21.17], [-3.07, 8.76, 21.85], [-1.47, 5.1, 22.79], [-1.2, 7.91, 22.89], [-11.02, 4.39, 7.08], [-11.02, 1.69, 7.11], [-9.02, 3.53, 8.16], [-9.02, 0.82, 8.07], [-11.02, 2.56, 9.32], [-11.02, 5.17, 9.43], [-9.02, 1.77, 10.37], [-9.01, 4.48, 10.68], [-11.02, 3.39, 11.58], [-11.02, 0.8, 12.04], [-9.02, 1.94, 12.83], [-9.02, 4.35, 13.27], [-11.02, 2.54, 14.25], [-11.02, 5.15, 14.31], [-9.02, 3.37, 15.5], [-9.02, 0.9, 15.57], [-11.02, 4.28, 16.59], [-11.02, 1.8, 16.66], [-9.03, 10.3, 17.83], [-9.02, 2.64, 17.92], [-10.99, 0.8, 18.9], [-11.01, 3.11, 19.58], [-9.07, 4.38, 20.17], [-9.02, 1.8, 20.73], [-10.93, 0.48, 21.36], [-10.98, 3.47, 22.1], [-8.56, 10.25, 22.8], [-8.84, 2.78, 22.89], [-11.02, 9.56, 7.08], [-11.02, 6.87, 7.11], [-9.02, 8.71, 8.16], [-9.02, 5.99, 8.07], [-11.02, 7.73, 9.32], [-11.02, 10.34, 9.43], [-9.02, 6.94, 10.37], [-9.01, 9.66, 10.68], [-11.02, 8.56, 11.58], [-11.02, 5.97, 12.04], [-9.02, 7.12, 12.83], [-9.02, 9.52, 13.27], [-11.02, 7.71, 14.25], [-11.02, 10.32, 14.31], [-9.02, 8.54, 15.5], [-9.02, 6.07, 15.57], [-11.02, 9.45, 16.59], [-11.02, 6.98, 16.66], [-9.04, 5.16, 17.86], [-9.01, 7.78, 17.9], [-11.05, 5.97, 18.9], [-11.03, 8.27, 19.58], [-9.02, 9.53, 20.14], [-9.11, 6.96, 20.6], [-11.11, 5.71, 21.36], [-11.07, 8.58, 22.11], [-9.02, 5.4, 22.73], [-9.04, 7.83, 22.94], [-8.02, 3.0, 37.76], [-5.04, 3.01, 37.76], [-6.53, 0.43, 37.75], [-3.52, 0.43, 35.86], [-6.52, 2.14, 35.24], [-3.52, 3.85, 34.69], [-5.01, 1.27, 32.71], [-2.01, 1.27, 32.71], [-6.52, 3.86, 32.71], [-3.51, 3.86, 30.74], [-3.51, 0.41, 30.15], [-6.5, 2.13, 29.52], [-2.06, 9.86, 27.64], [-5.03, 9.9, 27.47], [-3.6, 2.18, 27.53], [-6.81, 1.89, 25.14], [-6.72, 9.04, 24.64], [-3.28, 0.45, 24.47], [-2.01, 3.0, 37.76], [-11.05, 3.01, 37.76], [-0.52, 0.43, 37.75], [-9.53, 0.43, 35.86], [-0.51, 2.14, 35.24], [-9.53, 3.85, 34.69], [-11.02, 1.27, 32.71], [-8.02, 1.27, 32.71], [-0.51, 3.86, 32.71], [-9.52, 3.86, 30.74], [-9.52, 0.41, 30.15], [-0.54, 2.11, 29.59], [-8.0, 9.95, 27.59], [-11.05, 9.91, 27.69], [-9.54, 2.14, 27.63], [-0.64, 2.26, 25.93], [-0.5, 9.05, 25.17], [-10.35, 0.73, 24.47], [-11.03, 8.17, 37.76], [-8.04, 8.18, 37.76], [-9.53, 5.61, 37.75], [-6.53, 5.6, 35.86], [-9.53, 7.31, 35.24], [-6.52, 9.02, 34.69], [-8.02, 6.45, 32.71], [-5.02, 6.44, 32.71], [-9.52, 9.03, 32.71], [-6.52, 9.04, 30.74], [-6.52, 5.58, 30.15], [-9.49, 7.28, 29.59], [-5.0, 4.73, 27.48], [-7.97, 4.69, 27.65], [-6.43, 7.35, 27.52], [-9.4, 7.44, 25.92], [-9.5, 3.89, 25.19], [-6.73, 5.61, 24.48], [-5.02, 8.17, 37.76], [-2.03, 8.18, 37.76], [-3.52, 5.61, 37.75], [-0.52, 5.6, 35.86], [-3.52, 7.31, 35.24], [-0.51, 9.02, 34.69], [-2.01, 6.45, 32.71], [-11.03, 6.44, 32.71], [-3.51, 9.03, 32.71], [-0.51, 9.04, 30.74], [-0.51, 5.58, 30.15], [-3.53, 7.3, 29.53], [-11.0, 4.73, 27.7], [-2.03, 4.78, 27.59], [-0.49, 7.31, 27.63], [-3.24, 7.09, 25.16], [-3.29, 3.88, 24.64], [-11.71, 5.86, 24.5]], "largest_force_eV_per_A": 0.046}, "run_times": ["structure search with the learned potential PET-MAD and D3 (240 atoms): 745 s on 16 vCPUs (AMD EPYC).", "r²SCAN+rVV10 relaxation of a slab in our DFT code, 7 runs (72 to 240 atoms): 87 to 1,784 s each on 16 vCPUs (AMD EPYC).", "r²SCAN+rVV10 single point of a slab in our DFT code, 6 runs (168 to 240 atoms): 177 to 1,072 s each on 60 vCPUs (Intel Xeon).", "r²SCAN+rVV10 single point of a slab in our DFT code (72 atoms): 130 s on 16 vCPUs (Intel Xeon)."]}